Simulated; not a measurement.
{"formula": "BaCa2WN4", "space_group": "Pmn2_1", "property": "piezoelectric response", "method": {"name": "r²SCAN, from the Berry phases and stresses of strained cells, the Born charges and the vibrations at Γ, at 0 K", "program": "dft", "known_error": "In our tests of r²SCAN on three crystals like wurtzite, d₃₃ was 2 to 20% from the measured one, and a soft crystal's coefficients, or those whose electrons' and atoms' parts largely cancel, can be much further off."}, "notes": ["The coefficients are the independent ones of one domain, in Voigt's notation, with x along a and y in the plane of a and b. e is for a held strain, and d for a free crystal. Both change sign in the inverted crystal.", "The values leave out spin–orbit coupling.", "The remaining notes are on the crystal's structure and ground state.", "The gap in r²SCAN is typically 20 to 30% too narrow, by our tests."], "values": {"largest_longitudinal_e_C_per_m2": 0.68, "largest_longitudinal_d_pC_per_N": 17.9, "largest_shear_d_pC_per_N": 27.1, "size_of_hydrostatic_d_pC_per_N": 2.7, "largest_longitudinal_g_mV_m_per_N": 142, "largest_thickness_coupling_k2_percent": 3.8, "largest_shear_thickness_coupling_k2_percent": 11.7, "largest_clamped_film_e31f_C_per_m2": 1.05, "largest_harvesting_figure_GPa": 10.1, "e_C_per_m2": {"e15": 0.21, "e24": 0.37, "e31": 0.54, "e32": 0.37, "e33": -0.68}, "d_pC_per_N": {"d15": 5.2, "d24": 13.5, "d31": 16.0, "d32": -0.7, "d33": -17.9}, "elastic_constants_GPa": {"C11": 131, "C12": 87.7, "C13": 83.0, "C22": 98.7, "C23": 53.4, "C33": 110, "C44": 27.8, "C55": 41.4, "C66": 37.0}}, "structure": {"cell": {"a": 7.958, "b": 6.322, "c": 5.859}, "sites": [["Ba", "2a", 0, 0.1558, 0], ["Ca", "4b", 0.2452, 0.3281, 0.4891], ["W", "2a", 0, 0.8058, 0.4744], ["N", "2a", 0, 0.102, 0.5149], ["N", "2a", 0, 0.766, 0.1588], ["N", "4b", 0.195, 0.6808, 0.5943]], "relaxed_in": "r²SCAN", "starting_structure": "a calculated one from the Alexandria database"}, "ground_state": {"method": "r²SCAN", "program": "dft", "energy_above_hull_meV_per_atom": 44, "magnetic_order": "none"}, "notes_on_the_results": {"notes": ["The longitudinal e is largest in size along c, at −0.68 C/m². Of that, +0.65 comes from the electrons with the atoms held, and −1.33 from the atoms' shifts.", "A plate's most nearly longitudinal thickness vibration has a coupling k² of up to 3.8%, with the plate's normal along c. Along it, the static permittivity with the cell held is 11.9, and the stiffness against stretching is 110 GPa. A shear thickness vibration's k² is up to 11.7%, with the normal along (x, y, z) = (0.57, 0.00, 0.82). Its motion is along (x, y, z) = (0.76, 0.00, −0.65), with an e of 0.52 C/m² in size and a stiffness at zero field of 20.1 GPa. The static permittivity along that normal is 11.5.", "In a film that its substrate holds in the plane, the transverse coefficient e₃₁,f, which is the charge on its faces for a stretch in the plane, is up to 1.05 C/m² in size, with the film's normal along c. With that normal, e₃₁,f is +1.05 C/m² for a stretch along (x, y, z) = (1.00, 0.00, 0.00), against +0.70 for one across that. Of the +1.05, −0.94 comes from the electrons with the atoms held, and +1.99 from the atoms' shifts. The harvesting figure e₃₁,f²/ε is up to 10.1 GPa, with the normal along c, where the film's relative permittivity is 12.4.", "In size, the largest longitudinal d is 17.9 pC/N, along c. The largest voltage coefficient g of a plate with electrodes on its faces, which is d over the free crystal's permittivity, both along its normal, is 142 mV m/N, along c. The largest shear coefficient of any cut is 27.1 pC/N in size, with the field along (x, y, z) = (0.56, 0.00, 0.83), and the shear in a plane that contains the field. The hydrostatic coefficient, which is the polarisation that an equal pressure on all sides gives, is 2.7 pC/N in size. For a field along the polar axis, in whichever sense gives the larger result, the least of the three principal strain coefficients is −16.0 pC/N.", "The remaining notes are on the crystal's structure and ground state.", "The crystal lies 44 meV per atom above another structure of this formula, one from the Materials Project in space group Pbca."]}, "run_times": {"this_property": ["r²SCAN DFPT Γ-point phonons, permittivity and Born charges with their ground state (16 atoms, 36 k-points, further k-points of its own for the field's response): 69 s on 16 vCPUs (Intel Xeon).", "r²SCAN single point with Berry-phase polarisation, 7 runs (16 atoms, 80 k-points): 31 to 37 s each on 4 vCPUs (Intel Xeon), summing to 4.1 min.", "Together these used 35 vCPU-minutes."]}}